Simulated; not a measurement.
{"formula": "C10H9N3O4", "space_group": "P-1", "property": "relaxed structure and formation energy", "method": {"name": "r²SCAN+rVV10", "program": "dft", "known_error": "On molecular and organic crystals with hydrogen in our tests, none with a Hubbard U, it put 14 formation energies 0.1 eV per atom below their measured enthalpies, and made volumes 5% too small, on average. Its competing phases and elements may have used any of our builds. Put on one zero, their energies agreed within 0.13 meV per atom in nine of ten, but about one magnetic run in fifty ended in another state."}, "notes": ["The hull is built from a list of measured and predicted phases of these elements, in the same method. Most of those were relaxed by a learned potential and then loosely by DFT, which in a few left the potential's cell as it was.", "The formation energy leaves out zero-point energy, which matters with so much hydrogen, and in our tests those of compounds rich in N–H bonds lay 0.06 to 0.19 eV per atom below their measured enthalpies.", "The cohesive energy is relative to free atoms, and not to free molecules.", "An organic compound can lie far above the hull and still keep, since its bonds change only over high barriers.", "The groups are judged by their atoms' distances, and leave out bonds to metals.", "A label such as C1 counts that element's sites, in the structure's order.", "The formation energy is relative to graphite, H₂ molecules, O₂ molecules and N₂ molecules.", "Our list of phases has no other structure of this formula, so none was compared.", "In a crystal of molecules, the gap in r²SCAN+rVV10 was typically 35 to 45% narrower than by G₀W₀ in our tests."], "values": {"formation_energy_eV_per_atom": -0.132, "energy_above_hull_meV_per_atom": 417, "cohesive_energy_eV_per_atom": 4.9, "band_gap_eV": 2.39, "gap_is_direct": false, "least_direct_gap_eV": 2.41, "density_g_per_cm3": 1.63, "volume_Å3_per_atom": 9.2, "magnetic_order": "none", "covalent_groups_of_non_metals_per_formula_unit": {"C10H9N2O": 1, "NO3": 1}, "dimensions_of_bonding": 0, "is_polar": false, "nearest_neighbours_Å": {"H–O": 0.99, "H–N": 1.04, "C–H": 1.08, "O–N": 1.24, "C–N": 1.28, "C–C": 1.37}, "neighbours": {"C1, C6, C8, C9 and C10": "1 H at 1.08 Å and 2 C at 1.37 to 1.41 Å (C–C–C 119 to 121°)", "C2 and C4": "1 H at 1.09 Å, 1 N at 1.28 to 1.33 Å and 1 C at 1.39 to 1.45 Å (N–C–C 119 to 121°)", "C3 and C5": "3 C at 1.39 to 1.45 Å", "C7": "1 N at 1.36 Å and 2 C at 1.40 and 1.42 Å", "H1, H2, H3, H4, H7, H8 and H9": "1 C at 1.08 to 1.09 Å", "H5": "1 N at 1.04 Å, facing 1 O at 1.72 Å (N–H···O 175°)", "H6": "1 O at 0.99 Å, facing 1 O at 1.70 Å (O–H···O 158°)", "O1, O3 and O4": "1 N at 1.24 to 1.29 Å", "O2": "1 H at 0.99 Å and 1 N at 1.37 Å", "N1": "1 C at 1.28 Å and 1 O at 1.37 Å (C–N–O 111°)", "N2": "1 H at 1.04 Å and 2 C at 1.33 and 1.36 Å (C–N–C 123°)", "N3": "3 O (2 at 1.24 and 1 at 1.29 Å)"}, "lowest_mixture_of_other_formulas": [{"formula": "NH4CH2O2N", "space_group": "Ibam", "share_of_atoms": 0.37, "formation_energy_eV_per_atom": -0.731, "structure_is_from": "the Materials Project"}, {"formula": "C", "share_of_atoms": 0.322}, {"formula": "NH4HCO3", "space_group": "Pccn", "share_of_atoms": 0.288, "formation_energy_eV_per_atom": -0.965, "structure_is_from": "the Materials Project"}, {"formula": "N2", "space_group": "P4_2/mnm", "share_of_atoms": 0.019, "formation_energy_eV_per_atom": -0.047, "structure_is_from": "the Materials Project"}], "energy_above_that_mixture_meV_per_atom": 417}, "structure": {"cell": {"a": 7.638, "b": 7.843, "c": 8.843, "alpha": 71.05, "beta": 89.16, "gamma": 73.31}, "sites": [["C", "2i", 0.0068, 0.2241, 0.4608], ["C", "2i", 0.0313, 0.1038, 0.7588], ["C", "2i", 0.054, 0.7579, 0.3946], ["C", "2i", 0.0758, 0.6388, 0.6834], ["C", "2i", 0.2012, 0.5961, 0.3975], ["C", "2i", 0.2723, 0.5616, 0.2582], ["C", "2i", 0.2776, 0.4581, 0.5485], ["C", "2i", 0.4107, 0.3994, 0.2712], ["C", "2i", 0.4179, 0.2919, 0.5604], ["C", "2i", 0.4823, 0.2631, 0.4222], ["H", "2i", 0.0469, 0.9151, 0.1366], ["H", "2i", 0.0347, 0.6486, 0.799], ["H", "2i", 0.1178, 0.1037, 0.4578], ["H", "2i", 0.2166, 0.6623, 0.1409], ["H", "2i", 0.2715, 0.387, 0.7953], ["H", "2i", 0.3974, 0.8631, 0.9343], ["H", "2i", 0.4112, 0.8654, 0.5721], ["H", "2i", 0.4646, 0.3753, 0.1635], ["H", "2i", 0.4718, 0.1882, 0.6772], ["O", "2i", 0.0942, 0.2755, 0.0078], ["O", "2i", 0.2615, 0.8963, 0.9252], ["O", "2i", 0.2967, 0.0793, 0.203], ["O", "2i", 0.3841, 0.2307, 0.9766], ["N", "2i", 0.2027, 0.0136, 0.7708], ["N", "2i", 0.2113, 0.4874, 0.685], ["N", "2i", 0.2557, 0.1931, 0.0651]], "relaxed_in": "r²SCAN+rVV10", "before_relaxation": {"source": "a measured one from the Crystallography Open Database", "space_group": "P-1", "cell": {"a": 7.94, "b": 8.172, "c": 8.897, "alpha": 70.34, "beta": 89.33, "gamma": 72.34}, "sites": [["C", "2i", 0.003, 0.2343, 0.4514], ["C", "2i", 0.0358, 0.0986, 0.7493], ["C", "2i", 0.0519, 0.7574, 0.4025], ["C", "2i", 0.0799, 0.6275, 0.6896], ["C", "2i", 0.1959, 0.6017, 0.4009], ["C", "2i", 0.2628, 0.5762, 0.2593], ["C", "2i", 0.274, 0.4624, 0.5493], ["C", "2i", 0.3963, 0.4226, 0.2677], ["C", "2i", 0.412, 0.3035, 0.5556], ["C", "2i", 0.4712, 0.2847, 0.4166], ["H", "2i", 0.0291, 0.9348, 0.1644], ["H", "2i", 0.0428, 0.6354, 0.7872], ["H", "2i", 0.0966, 0.1345, 0.4483], ["H", "2i", 0.2147, 0.6655, 0.1599], ["H", "2i", 0.2604, 0.3993, 0.7772], ["H", "2i", 0.3721, 0.8662, 0.9267], ["H", "2i", 0.4379, 0.8202, 0.5803], ["H", "2i", 0.4392, 0.408, 0.1738], ["H", "2i", 0.462, 0.2124, 0.6536], ["O", "2i", 0.1076, 0.2712, 0.0138], ["O", "2i", 0.2643, 0.8898, 0.912], ["O", "2i", 0.3079, 0.0779, 0.2057], ["O", "2i", 0.3853, 0.231, 0.9811], ["N", "2i", 0.202, 0.0205, 0.7604], ["N", "2i", 0.2116, 0.4837, 0.6873], ["N", "2i", 0.2645, 0.1914, 0.0695]]}}, "measured": ["Measured at an unlisted temperature: a = 7.940 Å, b = 8.172 Å, c = 8.897 Å, α = 70.34°, β = 89.33° and γ = 72.34° (Tarai and Baruah, CrystEngComm, 2016; COD 7223345). The relaxed volume is 7.2% smaller. In the measured cell, the relaxed fractional coordinates put every atom but H within 0.19 Å of its measured place, and every H within 0.35 Å. A measured place of H is often rough, above all where it was found with X-rays, which hardly see H and put it too near the atom that it is bonded to."], "notes_on_the_results": {"notes": ["DFT reaches this structure both by itself and after a learned potential has taken the relaxation's first steps. No distortion of lower symmetry was looked for, except any that an order of spins or orbitals brings, so the crystal may be unstable against one.", "Its volume ends 7% smaller than in the measured structure from which it began. The calculation leaves out thermal and zero-point expansion.", "The strongest bonds, judged by their lengths, form separate C₁₀H₉ON₂ and NO₃ groups, and the shortest contact between those is H–O at 1.70 Å. Between atoms other than H it is O–O at 2.65 Å.", "No moments survive from a start with parallel spins.", "The band gap is indirect, from the zone-boundary point k = (0, 0.5, 0.5) to Γ. The least direct gap lies at a point near k = (0, 0.2, 0.33). Here k is in the reciprocal axes of the conventional cell."]}, "run_times": {"relaxation_and_ground_state": ["The learned potential PET-MAD, first guess at the structure, which DFT may not use (52 atoms): 21 s on 4 vCPUs (Intel Xeon).", "r²SCAN+rVV10 single point, 2 runs (52 atoms, spin-polarised): 11 s (18 k-points) and 23 s (3×3×3 k-mesh) on 16 vCPUs (Intel Xeon).", "r²SCAN+rVV10 relaxation, 5 runs (52 atoms): from 13 s (3×3×3 k-mesh, 2 steps) to 50 s (3×3×3 k-mesh, 14 steps) on 16 vCPUs (Intel Xeon), summing to 2.9 min.", "r²SCAN+rVV10 single point with band energies, 2 runs (52 atoms, 3×3×3 k-mesh): 17 s (bands at 44 k-points) and 28 s (bands at 107 k-points) on 16 vCPUs (Intel Xeon).", "Together these used 69 vCPU-minutes."]}}